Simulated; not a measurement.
{"title": "Dissociative adsorption, on bare rutile TiO₂(110): InMe₃ dissociates at its bond to Me", "sort": "dissociative adsorption", "process": "Steps of this sort occur in chemical vapour and atomic layer deposition. These molecules and this surface are one of many combinations that were calculated for comparison, and need not be a working process.", "equation": "InMe₃ → InMe₂* + Me*", "notation": "A star marks what is bound to the surface. Me is methyl.", "surface": "bare rutile TiO₂(110)", "molecules": ["InMe₃, trimethylindium (TMIn)"], "series": [{"series": "on several surfaces: InMe₃ dissociates at its bond to Me", "what_changes": "the surface", "here": "bare rutile TiO₂(110)"}, {"series": "on bare rutile TiO₂(110): MMe₃ dissociates at its bond to Me", "what_changes": "the central atom M", "here": "In"}], "method": {"slab": "The slab was cut from the bulk crystal, with 3 trilayers, of which the lowest is held. Its back has split water, which stands in for the crystal below. The cell has r²SCAN+rVV10's own lattice constants. Binding on this face swings with the number of layers. On the bare slab, split water is bound about 0.1 eV (8%) more strongly than the mean for six and seven layers, and NH₃ within 2% of it. The slab's highest filled level lies in its lower half, about 0.3 eV inside the upper half's gap. For this record DFT relaxed all but the 54 held atoms of the slab's 126 (Ti₃₆H₁₂O₇₈), in a periodic cell of 10.97 by 10.97 Å at 72° (1.15 nm²) that is 27.5 Å high.", "dft": "Plane-wave PAW DFT in our DFT code, with a cutoff of 540 eV (around which the plane waves fade out), a 2×2 mesh of k-points shifted from Γ by 0.5 and 0.5 of a step, Gaussian smearing of 0.01 eV and a dipole correction. Each gas is one molecule in a box, at the same cutoff. Structures were converged on r²SCAN+rVV10's own forces, to 0.03 eV/Å unless a doubt says otherwise, by our optimiser, in which a learned potential only chooses the next point. Each energy is then a single point with a search for lower electronic states, magnetic ones included. The values in HSE06-D3(BJ), rev-vdW-DF2 and RPBE are such single points on r²SCAN+rVV10's structures, and not those methods' own minima or saddles. RPBE has no dispersion term, so can put a state that dispersion binds, as it does a large adsorbed molecule, far too high.", "search": "Paths were searched with the potential PET-MAD (PET-MAD-S 1.6, learned from r²SCAN without spin), with D3(BJ) added. From 4 choices of reacting atoms it relaxed 209 poses with the bonds half made, tried to climb from 23 of them to saddles, and drove the bonds from 20 other starts, and found 17 paths, repeats included. The choices were of these sorts: with the molecule's In brought to an O atom bonded to two Ti, and its C to a Ti atom bonded to five O; with the molecule's In brought to an O atom bonded to three Ti, and its C to a Ti atom bonded to five O, across the bond between those. A second learned potential made 136 further searches for saddles and relaxed 200 poses of the adsorbed gas. 6 of the lowest paths were then tried in DFT. The record gives one that runs downhill from the gas if there is one, and otherwise the lowest, preferring those without side reactions. Each saddle has a negative curvature in DFT, and was followed down on both sides. A lower path, or another reaction altogether, may exist. Any barrier between the gas and the path's start wasn't searched for in DFT.", "zero_point_terms": "They are harmonic, from the vibrations of 16 atoms at and around the reacting bonds, with all the others held. Each is for r²SCAN+rVV10's own states, and needn't suit a method whose value is between others. None is given for a value whose free molecule isn't wholly among those atoms.", "warnings": "The optimiser's points go through the program's interface for dynamics, which can warn of a trajectory's energy whenever the search jumps to an unrelated structure. A real change of electronic state at a given structure shows against its single point, and is then listed as a doubt."}, "known_errors": ["This sort of step missed our check against measurements. Against 2 measured activation energies of water's and methanol's sticking on Si(001), with zero-point terms added, r²SCAN+rVV10 was off by 0.45 eV on average (123% of their mean size), and too low in each. On the same structures the error was 0.27 eV (74%) in HSE06-D3(BJ), 0.33 eV (92%) in rev-vdW-DF2, 0.15 eV (40%) in RPBE. An apparent activation energy of sticking is only a rough measure of the saddle's energy from the gas. No precursor was checked.", "In 97 random steps of this kind, searched with one potential, a second search with twice the tries found a path more than 0.1 eV lower, or one with no barrier, in 16, where barriers averaged 0.9 eV. Three slower ones hadn't ended, and neither search can find a mechanism that wasn't among its routes.", "On our structures, mostly of non-metals, VASP's single points repeated 133 of r²SCAN+rVV10's barriers to 0.008 eV on average (1% of their mean size), and 159 reaction energies to 0.012 eV (1%). A finer k-mesh moved such values by under 0.01 eV on average (under 1%), and by 0.17 eV at most.", "Energies are electronic ones, extrapolated to no smearing, with no zero-point, thermal or entropy terms and no spin–orbit coupling. They hold for this slab and coverage, and the slab's size wasn't varied for this case."], "reacting_bonds": {"site_and_mechanism": "with the molecule's In brought to an O atom bonded to two Ti, and its C to a Ti atom bonded to five O", "bonds_to_form": ["In127–O121", "C132–Ti100"], "bonds_to_break": ["In127–C132"]}, "outcome": "One saddle was found on the path.", "values": [{"quantity": "barrier", "definition": "The energy of the saddle less that of the adsorbed complex. The path itself starts 0.09 eV above the latter, and no barrier between those two was calculated.", "eV": {"r²SCAN+rVV10": 0.11, "HSE06-D3(BJ)": 0.13, "rev-vdW-DF2": 0.11, "RPBE": 0.07}, "agreement": "The slab's 3 methods with dispersion span 0.02 eV, or 18% of r²SCAN+rVV10's value.", "zero_point_term_to_add_eV": {"r²SCAN+rVV10": -0.02}}, {"quantity": "saddle's energy from the gas", "definition": "The energy of the saddle less that of the reactants apart. It's negative where the saddle lies below the gas's level.", "eV": {"r²SCAN+rVV10": -0.93, "HSE06-D3(BJ)": -1.03, "rev-vdW-DF2": -0.68, "RPBE": 0.44}, "agreement": "The slab's 3 methods with dispersion agree on the sign, and span 0.35 eV, or 38% of r²SCAN+rVV10's value. RPBE, without dispersion, has the opposite sign to r²SCAN+rVV10."}, {"quantity": "reverse barrier", "definition": "The energy of the saddle less that of the path's end.", "eV": {"r²SCAN+rVV10": 0.37, "HSE06-D3(BJ)": 0.43, "rev-vdW-DF2": 0.34, "RPBE": 0.35}, "agreement": "The slab's 3 methods with dispersion span 0.09 eV, or 24% of r²SCAN+rVV10's value.", "zero_point_term_to_add_eV": {"r²SCAN+rVV10": 0.0}}, {"quantity": "largest rise", "definition": "Each method's own largest rise from one state to a later one, between the reactants and the products, among the states that it calculated. In r²SCAN+rVV10 it's from the adsorbed complex to the saddle.", "eV": {"r²SCAN+rVV10": 0.11, "HSE06-D3(BJ)": 0.13, "rev-vdW-DF2": 0.11, "RPBE": 0.44}, "agreement": "The slab's 3 methods with dispersion span 0.02 eV, or 18% of r²SCAN+rVV10's value.", "zero_point_term_to_add_eV": {"r²SCAN+rVV10": -0.02}}, {"quantity": "adsorption energy", "definition": "The energy of the adsorbed complex less that of the reactants apart. It's negative where the gas binds, before it reacts. Only places near the reacting sites were searched.", "eV": {"r²SCAN+rVV10": -1.05, "HSE06-D3(BJ)": -1.17, "rev-vdW-DF2": -0.79, "RPBE": 0.37}, "agreement": "The slab's 3 methods with dispersion agree on the sign, and span 0.38 eV, or 36% of r²SCAN+rVV10's value. RPBE, without dispersion, has the opposite sign to r²SCAN+rVV10."}, {"quantity": "reaction energy", "definition": "The energy of the path's end less that of the reactants apart. It's negative where the step releases energy. The product is the minimum in which this path ends, and may not be the lowest.", "eV": {"r²SCAN+rVV10": -1.3, "HSE06-D3(BJ)": -1.46, "rev-vdW-DF2": -1.02, "RPBE": 0.09}, "agreement": "The slab's 3 methods with dispersion agree on the sign, and span 0.44 eV, or 34% of r²SCAN+rVV10's value. RPBE, without dispersion, has the opposite sign to r²SCAN+rVV10."}, {"quantity": "reaction energy to the lowest product found", "definition": "The same equation's energy, to the lowest product of a separate search over sites and conformers, which a learned potential proposed and DFT relaxed. No path to that product was calculated. This case's series take this value. Its route or site, before it relaxed: with the molecule's In brought to an O atom bonded to two Ti, and its C to a Ti atom bonded to five O. In it Ti100 is bonded to O112, O111, O115, O120, C128 and O88; O121 is bonded to Ti103, Ti108 and In127; In127 is bonded to C136, C132, O126 and O121; C128 is bonded to H129, H130, H131 and Ti100.", "eV": {"r²SCAN+rVV10": -1.63, "HSE06-D3(BJ)": -1.78, "rev-vdW-DF2": -1.31, "RPBE": -0.11}, "agreement": "The slab's 3 methods with dispersion agree on the sign, and span 0.47 eV, or 29% of r²SCAN+rVV10's value. RPBE, without dispersion, has the same sign as r²SCAN+rVV10."}], "rate_constants": {"about": "log₁₀ of rates in s⁻¹ over one saddle at one site, by harmonic transition-state theory. Each takes its method's energies, and r²SCAN+rVV10's quantum vibrations of the atoms that the zero-point terms cover, with those under 50 cm⁻¹ raised to that. The spread is that of the methods with dispersion. It isn't the whole error, since tunnelling, other paths, anharmonic motion and the other atoms' entropy are left out. None is given where a barrier is too low for the theory, or from a molecule that the method binds by under 3kT. They haven't been checked against measurements, and aren't rates of growth or etching.", "tables": [{"of": "From the adsorbed complex over the saddle. The molecule can desorb instead, so this doesn't rank gases by how readily they react.", "rates": [{"celsius": 100, "log10_per_second": {"r²SCAN+rVV10": 11.3, "HSE06-D3(BJ)": 11.1, "rev-vdW-DF2": 11.4, "RPBE": null}, "spread_in_decades": 0.3}, {"celsius": 200, "log10_per_second": {"r²SCAN+rVV10": 11.6, "HSE06-D3(BJ)": 11.4, "rev-vdW-DF2": 11.7, "RPBE": null}, "spread_in_decades": 0.3}, {"celsius": 300, "log10_per_second": {"r²SCAN+rVV10": 11.8, "HSE06-D3(BJ)": 11.7, "rev-vdW-DF2": 11.9, "RPBE": null}, "spread_in_decades": 0.2}, {"celsius": 400, "log10_per_second": {"r²SCAN+rVV10": 12.0, "HSE06-D3(BJ)": 11.8, "rev-vdW-DF2": 12.0, "RPBE": null}, "spread_in_decades": 0.2}]}, {"of": "Backwards from the path's end over the saddle.", "rates": [{"celsius": 100, "log10_per_second": {"r²SCAN+rVV10": 7.6, "HSE06-D3(BJ)": 6.7, "rev-vdW-DF2": 7.9, "RPBE": 7.8}, "spread_in_decades": 1.2}, {"celsius": 200, "log10_per_second": {"r²SCAN+rVV10": 8.6, "HSE06-D3(BJ)": 8.0, "rev-vdW-DF2": 8.9, "RPBE": 8.8}, "spread_in_decades": 0.9}, {"celsius": 300, "log10_per_second": {"r²SCAN+rVV10": 9.4, "HSE06-D3(BJ)": 8.8, "rev-vdW-DF2": 9.6, "RPBE": 9.5}, "spread_in_decades": 0.8}, {"celsius": 400, "log10_per_second": {"r²SCAN+rVV10": 9.9, "HSE06-D3(BJ)": 9.4, "rev-vdW-DF2": 10.1, "RPBE": 10.0}, "spread_in_decades": 0.7}]}]}, "states": {"about": "All of these are r²SCAN+rVV10's, unless a key names another method. An atom's number is its place in the cell, and a bonded neighbour is any atom within about 1.3 times the sum of the covalent radii, which at a saddle can be a mere contact. Energies count from the surface before the step, with any arriving gas far away. An imaginary wavenumber is from DFT's curvature along a direction that the optimiser's model gave, so its size is a lower limit. Stiff vibrations are the harmonic ones above 1300 cm⁻¹, of the atoms around the reacting bonds alone. A slab's gap and edges are those of the whole thin slab at its k-points, surface states and underside included, so they aren't the material's own. Those points omit Γ, so they can overstate even the slab's gap, and serve only to compare states. Where a molecule has no bound empty level, its LUMO is a state of its box. The dipole is the whole cell's, and is positive where its positive end is on top.", "in_order": [{"state": "the surface before the step", "is": "a minimum", "bonded_neighbours_Å": {"Ti100": "O88 1.80, O112 1.94, O115 1.94, O111 1.94, O120 1.94", "O121": "Ti108 1.82, Ti103 1.82"}, "bader_charges_e": {"Ti100": 2.33, "O121": -1.04}, "gap_eV": {"r²SCAN+rVV10": 2.38, "HSE06-D3(BJ)": 3.51}, "band_edges_from_the_vacuum_eV": {"r²SCAN+rVV10": {"highest_filled": -7.6, "lowest_empty": -5.22}, "HSE06-D3(BJ)": {"highest_filled": -8.33, "lowest_empty": -4.82}}, "dipole_e_Å": -0.52}, {"state": "the arriving gas", "is": "a molecule of InC₃H₉", "lengths_Å": {"In127–C132": 2.17}, "stiff_vibrations_per_cm": [1450, 1453, 3031, 3106, 3126], "bonded_neighbours_Å": {"In127": "C128 2.17, C132 2.17, C136 2.17", "C132": "H133 1.09, H134 1.09, H135 1.09, In127 2.17"}, "bader_charges_e": {"In127": 1.23, "C132": -0.38}, "homo_lumo_gap_eV": {"r²SCAN+rVV10": 4.75, "HSE06-D3(BJ)": 5.39}}, {"state": "the adsorbed complex", "is": "a minimum off the path, the lowest that was found with the gas whole, which may lie at another site", "energy_eV": -1.05, "lengths_Å": {"In127–C132": 2.21, "In127–O123": 2.45, "In127–Ti104": 3.75}, "stiff_vibrations_per_cm": [1457, 1465, 3013, 3096, 3113], "bonded_neighbours_Å": {"Ti104": "O122 1.81, O123 1.86, O116 2.01, O110 2.02, O92 2.06, O93 2.09", "O123": "Ti104 1.86, Ti105 1.86, In127 2.45", "In127": "C136 2.16, C132 2.21, C128 2.21, O123 2.45", "C132": "H134 1.09, H133 1.09, H135 1.09, In127 2.21"}, "bader_charges_e": {"Ti104": 2.34, "O123": -1.13, "In127": 1.29, "C132": -0.4, "sum over the atoms from the gas": 0.03}, "gap_eV": {"r²SCAN+rVV10": 0.98, "HSE06-D3(BJ)": 1.82}, "dipole_e_Å": -0.55, "other_bonds_since_the_reactants": "O123–In127 formed"}, {"state": "the path's start", "is": "a minimum", "energy_eV": -0.95, "lengths_Å": {"In127–O121": 2.42, "C132–Ti100": 2.86, "In127–C132": 2.22}}, {"state": "the saddle", "is": "a saddle", "energy_eV": -0.93, "lengths_Å": {"In127–O121": 2.39, "C132–Ti100": 2.48, "In127–C132": 2.31}, "angles_deg": {"C132–In127–O121": 82, "In127–C132–Ti100": 128}, "imaginary_wavenumber_per_cm": 86, "stiff_vibrations_per_cm": [1372, 1415, 3067, 3216, 3260], "bonded_neighbours_Å": {"Ti100": "O112 1.88, O111 1.90, O88 1.96, O115 1.99, O120 2.04, H133 2.14, C132 2.48", "O121": "Ti103 1.88, Ti108 1.89, In127 2.39", "In127": "C136 2.15, C128 2.16, C132 2.31, O121 2.39", "C132": "H134 1.08, H135 1.08, H133 1.08, In127 2.31, Ti100 2.48"}, "bader_charges_e": {"Ti100": 2.31, "O121": -1.17, "In127": 1.32, "C132": -0.5, "sum over the atoms from the gas": 0.16}, "gap_eV": {"r²SCAN+rVV10": 1.39, "HSE06-D3(BJ)": 2.24}, "dipole_e_Å": -0.27, "other_bonds_since_the_reactants": "Ti100–H133 formed"}, {"state": "the path's end", "is": "a minimum", "energy_eV": -1.3, "lengths_Å": {"In127–O121": 2.13, "C132–Ti100": 2.12, "In127–C132": 2.97}, "stiff_vibrations_per_cm": [1444, 1450, 2981, 3066, 3085], "bonded_neighbours_Å": {"Ti100": "O111 1.94, O112 1.94, O120 1.96, O115 1.96, O88 2.26, C132 2.12", "O121": "Ti108 1.94, Ti103 1.94, In127 2.13", "In127": "O121 2.13, C136 2.13, C128 2.14", "C132": "H135 1.09, H134 1.10, H133 1.10, Ti100 2.12"}, "bader_charges_e": {"Ti100": 2.28, "O121": -1.23, "In127": 1.38, "C132": -0.43, "sum over the atoms from the gas": 0.33}, "gap_eV": {"r²SCAN+rVV10": 2.42, "HSE06-D3(BJ)": 3.56}, "dipole_e_Å": 0.21, "other_bonds_since_the_reactants": "O88–Ti100 parted"}]}, "structures": {"about": "Positions in Å of the reacting groups and the atoms that hold them, with the vacuum along +z. The slab is periodic in its plane, so two bonded atoms may be printed a cell apart. The minima and saddles are r²SCAN+rVV10's.", "the path's start": "O88 7.15 5.23 12.88; Ti100 7.17 5.22 14.73; Ti103 10.29 3.47 14.98; Ti108 7.88 1.71 14.98; O111 5.24 5.31 14.95; O112 7.65 7.08 14.94; O115 9.10 5.10 14.89; O120 6.69 3.33 14.88; O121 9.06 2.63 16.10; In127 8.62 3.26 18.38; C128 7.48 1.54 19.05; H129 7.50 1.49 20.14; H130 7.93 0.63 18.66; H131 6.45 1.58 18.71; C132 7.45 4.96 17.57; H133 6.77 4.46 16.87; H134 8.14 5.65 17.09; H135 6.82 5.53 18.26; C136 10.65 3.64 19.04; H137 10.97 4.65 18.81; H138 10.72 3.48 20.12; H139 11.33 2.94 18.55", "the saddle": "O88 7.15 5.23 12.87; Ti100 7.13 5.30 14.83; Ti103 10.28 3.49 14.97; Ti108 7.87 1.71 14.96; O111 5.23 5.30 14.97; O112 7.66 7.10 14.94; O115 9.11 5.11 14.88; O120 6.68 3.31 14.84; O121 9.04 2.64 16.11; In127 8.61 3.32 18.36; C128 7.36 1.70 19.05; H129 7.33 1.71 20.14; H130 7.78 0.75 18.72; H131 6.35 1.79 18.66; C132 7.40 4.96 17.27; H133 7.20 4.12 16.61; H134 8.22 5.63 17.08; H135 6.52 5.39 17.75; C136 10.54 4.00 19.03; H137 10.78 4.98 18.61; H138 10.54 4.06 20.12; H139 11.31 3.30 18.72", "the path's end": "O88 7.16 5.22 12.82; Ti100 7.15 5.22 15.08; Ti103 10.32 3.51 14.93; Ti108 7.84 1.69 14.93; O111 5.22 5.32 14.96; O112 7.65 7.10 14.96; O115 9.11 5.11 14.94; O120 6.68 3.33 14.93; O121 9.05 2.63 16.11; In127 8.80 2.96 18.21; C128 7.26 1.67 18.92; H129 7.15 1.79 20.00; H130 7.52 0.64 18.68; H131 6.32 1.90 18.42; C132 7.15 5.22 17.20; H133 6.71 4.29 17.58; H134 8.16 5.39 17.59; H135 6.52 6.04 17.55; C136 10.44 4.13 18.93; H137 10.51 5.06 18.36; H138 10.29 4.35 19.98; H139 11.36 3.58 18.79"}, "run_times": ["search for the step's paths with the learned potential PET-MAD and D3(BJ) (139 atoms): 5,734 s on 16 vCPUs (AMD EPYC).", "first guesses at the step's saddles with the learned potential PET-MAD and D3(BJ) (139 atoms): 450 s on 16 vCPUs (AMD EPYC).", "searches for saddles and their ends with a learned potential, and not DFT, 3 runs (139 atoms): 19 to 91 s each on one shared H100.", "turning groups about their bonds, with no energies: 3 s on 4 vCPUs (AMD EPYC).", "relaxations with a learned potential, and not DFT, 2 runs (139 atoms): 21 to 38 s each on one shared H100.", "checks of the proposed structures with the learned potential PET-MAD and D3(BJ), 2 runs (139 atoms): 21 to 278 s each on 8 vCPUs (AMD EPYC, Intel Xeon).", "r²SCAN+rVV10 relaxation in our DFT code, with the learned potential PET-MAD choosing the steps, 9 runs (126 to 139 atoms): 68 to 456 s each on 16 vCPUs (AMD EPYC, Intel Xeon).", "r²SCAN+rVV10 single point in our DFT code, with a search for lower electronic states, 12 runs (126 to 139 atoms): 224 to 1,031 s each on 16 vCPUs (AMD EPYC, AMD EPYC 9755, Intel Xeon).", "r²SCAN+rVV10 relaxation of a molecule in our DFT code, with the learned potential PET-MAD choosing the steps (13 atoms): 21 s on 8 vCPUs (AMD EPYC).", "r²SCAN+rVV10 single point of a molecule in our DFT code, with a search for lower electronic states (13 atoms): 23 s on 8 vCPUs (AMD EPYC).", "r²SCAN+rVV10 search for saddles and their ends in our DFT code, with the learned potential PET-MAD choosing the steps (139 atoms): 5,271 s on 16 vCPUs (AMD EPYC).", "search for the lowest product with the learned potential PET-MAD and D3(BJ) (139 atoms): 503 s on 16 vCPUs (AMD EPYC).", "rev-vdW-DF2 single point in our DFT code, with a search for lower electronic states, 2 runs (126 to 139 atoms): 88 to 274 s each on 16 vCPUs (AMD EPYC, Intel Xeon).", "RPBE single point in our DFT code, with a search for lower electronic states, 2 runs (126 to 139 atoms): 87 to 159 s each on 16 vCPUs (AMD EPYC).", "HSE06-D3(BJ) single point in our DFT code, with a search for lower electronic states (139 atoms): 1,288 s on 16 vCPUs (AMD EPYC).", "ωB97M-V single point in our DFT code, with a search for lower electronic states (139 atoms): 138 s on one H100.", "rev-vdW-DF2 single point of a molecule in our DFT code, with a search for lower electronic states (13 atoms): 50 s on 8 vCPUs (Intel Xeon).", "RPBE single point of a molecule in our DFT code, with a search for lower electronic states (13 atoms): 12 s on 8 vCPUs (AMD EPYC).", "HSE06-D3(BJ) single point of a molecule in our DFT code, with a search for lower electronic states (13 atoms): 27 s on 8 vCPUs (AMD EPYC).", "HSE06-D3(BJ) single point in our DFT code, with a search for lower electronic states (126 atoms): 30 s on one H200.", "rev-vdW-DF2 single points on 3 structures in our DFT code, with a search for lower electronic states (139 atoms): 851 s on 16 vCPUs (Intel Xeon).", "RPBE single points on 3 structures in our DFT code, with a search for lower electronic states (139 atoms): 1,267 s on 16 vCPUs (Intel Xeon).", "HSE06-D3(BJ) single points on 3 structures in our DFT code, with a search for lower electronic states (139 atoms): 111 s on one H100.", "r²SCAN+rVV10 force constants by finite differences in our DFT code, 4 runs (126 to 139 atoms): 772 to 3,253 s each on 16 vCPUs (AMD EPYC, Intel Xeon).", "r²SCAN+rVV10 force constants by finite differences in our DFT code (13 atoms): 259 s on 8 vCPUs (AMD EPYC)."]}